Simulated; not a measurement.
{"formula": "TiFeNiSn", "space_group": "F-43m", "property": "Mössbauer parameters", "of": {"nucleus": "119Sn"}, "method": {"name": "r²SCAN", "program": "dft", "known_error": "In our tests its isomer shifts missed 27 measured ones by 0.12 mm/s on average, and its splittings were typically a quarter off, and too large for tin(II)."}, "notes": ["The parameters are for atoms at rest. Velocities are for the γ ray of 23.87 keV. The splitting has the sign of eQVzz, for the excited level's tabulated quadrupole moment Q of −132 mb (Stone, IAEA, INDC(NDS)-0833, 2021).", "The hyperfine field rests on the calculated magnetic order, leaves out its orbital and dipolar parts, and isn't given as a value. At Sb in Pd₂MnSb it was 15% too large (Phys. Rev. C 13, OSTI 7362589).", "The isomer shift is against CaSnO₃ or SnO₂, from the density at the nucleus by a straight line that is fitted to the measured shifts of 27 sites. How well it ranks similar crystals hasn't been tested.", "Spin–orbit coupling is left out, which can move the gradients at and beside Sn. In our tests it moved some heavy elements' by next to nothing, and Bi's in Bi₂Se₃ by over half.", "The gradients are those of the magnetic state, whose order, uneven filling of the orbitals or slight distortion can give a site a gradient or an asymmetry that the structure's symmetry forbids.", "The remaining notes are on the crystal's structure and ground state.", "r²SCAN puts the magnetic metals Cr, Fe and Co too low in energy beside many of their compounds, so one that has been made can seem unstable, most of all where that element is among its competing phases.", "r²SCAN can give a metal moments that are too large, or that the real one lacks, and can choose the wrong order."], "caution": "The crystal's structure or ground state is in some doubt; see the notes after the results.", "structure": {"cell": {"a": 6.104}, "sites": [["Ti", "4a", 0, 0, 0], ["Fe", "4c", 0.25, 0.25, 0.25], ["Ni", "4d", 0.75, 0.75, 0.75], ["Sn", "4b", 0.5, 0.5, 0.5]], "relaxed_in": "r²SCAN", "starting_structure": "a calculated one from the Open Quantum Materials Database"}, "values": {"sites": {"Sn": {"isomer_shift_mm_per_s": 1.21, "quadrupole_splitting_mm_per_s": -0.03, "Vzz_1e21_V_per_m2": 0.4, "asymmetry": 0, "Vzz_axis": "along ⟨100⟩", "contact_hyperfine_field_T": null}}}, "ground_state": {"method": "r²SCAN", "program": "dft", "energy_above_hull_meV_per_atom": 150, "magnetic_order": "antiferromagnetic"}, "notes_on_the_results": {"notes": ["At Sn the calculation gives a contact hyperfine field of zero.", "By Löwdin's projections, Sn's valence shell holds 1.36 s and 3.41 p electrons, of which the p orbital along the axis of Vzz holds 1.13 electrons, and the two across it 1.14 each on average. These counts move charge from anions to cations, so they compare only between sites with like neighbours, and to about 0.03 electron. In our tests an imbalance of under 0.2 electron followed the gradient poorly. In a few test crystals an s electron was worth about +3.6 mm/s of shift, and a p electron −0.4.", "The structure's symmetry would allow no gradient at Sn, but the magnetic order, or a distortion too slight to be shown, breaks that symmetry.", "The remaining notes are on the crystal's structure and ground state.", "In its magnetic order, a distortion strains the crystal by up to 0.3%, which is averaged out in the structure that is given."]}, "run_times": {"this_property": ["r²SCAN single point with electric field gradients, 2 runs (8 atoms, spin-polarised): 73 s (1,694 k-points) and 1.8 min (3,528 k-points) on 16 vCPUs (Intel Xeon).", "r²SCAN single point (8 atoms, 2,048 k-points, spin-polarised): 1.8 min on 16 vCPUs (Intel Xeon).", "Together these used 77 vCPU-minutes."]}}